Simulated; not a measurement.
{"formula": "Mn2NiAuN", "space_group": "P4/mmm", "property": "orbital make-up of the electronic states", "method": {"name": "r²SCAN, with Löwdin's projections of the states", "program": "our DFT code", "known_error": "In our tests on 61 crystals, our DFT code and VASP agreed within 0.05 eV on a centre and 1 point on a share nine times in ten, but another choice of orbitals often changes a share by 10 to 60% of itself, and typically moves a centre by 0.1 eV, or by 0.3 for an early metal's d and 0.7 for a metal's p."}, "notes": ["Our DFT code projects the states on free atoms' orbitals, made orthogonal by Löwdin's method, and our own script averages over energy, so counts and shares are approximate.", "A shell's centre is the mean energy of the middle 80% of its filled states, over all its element's atoms, and its marks are the means around their 10% and 90% points. Its count includes its share of the bonds, so a formally empty shell has one too.", "What a shell has below the lowest energy that is counted, as in the 2s bands of N, O and F, is left out, so its count can be short.", "Energies are from the Fermi level, and states are counted down to −12 eV. A shell may have gaps between its marks, so its centre is a mean and needn't be a level. Weight in a distant band can pull a mark far out, and the centre too.", "Densities of states are of both spins, and are converged to about 5%, except beside narrow peaks and in dips. Those at the Fermi level are averaged over about 0.1 eV, so beside a steep edge they take in its tail.", "The rest of the states lies in shells that aren't named, such as most elements' outer s, or in no orbital, as between the atoms. Most metals' empty p shells aren't projected on, so their neighbours' counts and shares take in part of that weight.", "These states are calculated without spin–orbit coupling, which would split Au 5d.", "The remaining notes are on the crystal's structure and ground state.", "r²SCAN can give a metal moments that are too large, or that the real one lacks, and can choose the wrong order.", "r²SCAN's large moments on Mn made several metals' volumes over 5% too large in our tests."], "values": {"filled_shells": {"Mn 3d": {"electrons_per_atom": 5.5, "centre_eV": -3.42, "lower_mark_eV": -6.1, "upper_mark_eV": -1.4}, "Ni 3d": {"electrons_per_atom": 8.8, "centre_eV": -1.87, "lower_mark_eV": -4.5, "upper_mark_eV": -0.8}, "Au 5d": {"electrons_per_atom": 9.7, "centre_eV": -5.22, "lower_mark_eV": -6.2, "upper_mark_eV": -3.3}, "N 2p": {"electrons_per_atom": 4.4, "centre_eV": -6.0, "lower_mark_eV": -7.9, "upper_mark_eV": -2.2}}, "states_at_the_fermi_level_per_eV_per_atom": 0.4, "mean_states_per_eV_per_atom_in_ranges_from_the_fermi_level": {"−1.5 to 0 eV": 0.7, "−0.3 to 0 eV": 0.38, "0 to 0.3 eV": 0.35, "0 to 1.5 eV": 0.5}, "shares_at_the_fermi_level_percent": {"Mn 3d": 38, "Ni 3d": 31, "N 2p": 6, "Au 5d": 4, "the rest": 22}, "states_at_the_fermi_level_per_eV_per_atom_of_its_element": {"Mn 3d": 0.37, "Ni 3d": 0.61, "Au 5d": 0.079, "N 2p": 0.12}}, "structure": {"cell": {"a": 4.02, "c": 3.826}, "sites": [["Mn", "2e", 0, 0.5, 0.5], ["Ni", "1a", 0, 0, 0], ["Au", "1c", 0.5, 0.5, 0], ["N", "1b", 0, 0, 0.5]], "relaxed_in": "r²SCAN", "starting_structure": "a calculated one from the Open Quantum Materials Database"}, "ground_state": {"method": "r²SCAN", "program": "our DFT code", "energy_above_hull_meV_per_atom": 0, "magnetic_order": "antiferromagnetic"}, "notes_on_the_results": {"notes": ["Within 1.5 eV of the Fermi level the density of states, per eV and atom and averaged over about 0.1 eV, is highest (1.73) at the lower end of that range. Within 1.5 eV of the Fermi level it is lowest (0.32) at +0.65 eV."]}, "run_times": {"this_property": ["Our DFT code, r²SCAN single point with density of states (10 atoms, 405 k-points, 2,304-point k-mesh for the density of states, spin-polarised): 20 s on 16 vCPUs (AMD EPYC)."]}}